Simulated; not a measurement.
{"formula": "La4Ag5Sb7", "space_group": "I-42m", "property": "Bader charges", "method": {"name": "r²SCAN+rVV10, with Bader's analysis of the density", "program": "our DFT code", "known_error": "In our tests on over 100 crystals, our DFT code's and VASP's mean charges of an element differed by 0.01 e in the median, and by about 0.3 e at most, in perchlorates, where our DFT code's match a calculation with all the electrons."}, "notes": ["Sites are numbered by element in the order of the structure's list, and are given only where an element's atoms differ by 0.05 e or more.", "A Bader charge is not an oxidation state: in a salt it's usually smaller, and in an alloy it also counts how the atoms share the space.", "Our own script averages the atoms' charges, and gives any maximum of the density on a bond between two like atoms of a non-metal or metalloid to those atoms.", "Electrons between the atoms, as in an electride, count as an atom's unless the density has a maximum there.", "The values leave out spin–orbit coupling."], "values": {"mean_charges_e": {"La": 1.51, "Ag": -0.17, "Sb": -0.74}, "charges_of_unlike_sites_e": {"Ag1": -0.22, "Ag2": -0.16, "Ag3": -0.15, "Sb1": -0.58, "Sb2": -0.67, "Sb3": -0.82}, "mean_basin_volumes_Å3": {"La": 22.9, "Ag": 21.2, "Sb": 31.3}}, "structure": {"cell": {"a": 6.179, "c": 21.835}, "sites": [["La", "8i", 0.2433, 0.2433, 0.3815], ["Ag", "2a", 0, 0, 0], ["Ag", "4d", 0, 0.5, 0.25], ["Ag", "4e", 0, 0, 0.2515], ["Sb", "2b", 0, 0, 0.5], ["Sb", "4c", 0, 0.5, 0], ["Sb", "8i", 0.245, 0.245, 0.1649]], "relaxed_in": "r²SCAN+rVV10", "starting_structure": "a calculated one from the Alexandria database"}, "ground_state": {"method": "r²SCAN+rVV10", "program": "our DFT code", "energy_above_hull_meV_per_atom": 44, "magnetic_order": "none"}, "run_times": {"this_property": ["Our DFT code, r²SCAN+rVV10 single point with Bader charges (16 atoms, 243 k-points): 34 s on 16 vCPUs (AMD EPYC)."]}}